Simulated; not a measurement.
{"material": "amorphous Zr₅₈Si₄₂ oxide", "family": "amorphous high-κ oxides", "design": {"base": "Zr", "second": "Si", "second_percent": 42, "third": null, "third_percent": 0, "fourth": null, "fourth_percent": 0, "nitrogen": 0}, "nominal_atomic_percent": {"O": 66.67, "Si": 14.0, "Zr": 19.33}, "method": "One cell of this glass, which learned potentials quenched from the melt and DFT then relaxed. One cell's values scatter about the glass's. Springs kept the hot anions from pairing. So fast a quench leaves more disorder than a real glass has, and the composition may really crystallise or unmix. VASP then calculated the cells in r²SCAN+rVV10 at one k-point, without spin. A cell counts as relaxed if no force is over 0.15 eV/Å. A learned potential proposes how the ions follow a strain or a field, and directions in which it slides are pinned. That can leave one cell's modulus a fifth too high. The moduli are Voigt's averages, an upper bound. Neighbours are counted within 1.32 times the cation's usual distance to its three nearest anions, and their means are over the cations. The mean bond length averages each kind of bond's median. The formation energy is from the elements' crystals and molecules, whose runs had their own cutoff and k-meshes, with no correction. The electrons' responses are plain r²SCAN's. The spectrum is of independent electrons on a finer mesh, with the empty bands raised by HSE06's shift. Tauc's line is fitted where α is 30,000 to 200,000 per cm, and no gap is given where it ends well below the cells' lowest transitions. The index is at 633 nm, from ε∞ in a finite field, with that spectrum's dispersion.", "check_against_measurements": {"summary": "Against measurements on dense films and bulk glasses of oxides and oxynitrides, this method's mean error, and its root-mean-square error in a change, were: density 1% low and 5% (45 cases); Young's modulus 18% low and 21% (29 cases); index 1% high and 3% (34 cases); dielectric constant κ 3% low and 37% (76 cases); Tauc gap 13% low and 23% (31 cases, and 1 with no value). Over amorphous materials of all sorts, they were 1% high and 2% for 50 bond lengths, and 1% high and 13% for 53 coordination numbers. No formation energy or thermal conductivity was compared.", "properties": {"density": {"bar": "met", "least_change_taken_as_resolved": "12%"}, "Young's modulus": {"bar": "missed, with an error in a change of 21% (23% among films), against a bar of 11% and 64% for predicting no change", "least_change_taken_as_resolved": "26%"}, "refractive index": {"bar": "missed, with an error in a change of 4.1% among films, against a bar of 3.5% and 19% for predicting no change", "least_change_taken_as_resolved": "7%"}, "dielectric constant κ": {"bar": "missed, with an error in a change of 37% (45% among films), against a bar of 15% and 90% for predicting no change", "least_change_taken_as_resolved": "57%"}, "Tauc gap": {"bar": "missed, with an error in a change of 23%, against a bar of 9% and 39% for predicting no change", "least_change_taken_as_resolved": "26%"}, "mean bond length": {"bar": "missed, with an error in a change of 2.7% among films, against a bar of 2% and 22% for predicting no change", "least_change_taken_as_resolved": "4%"}, "mean coordination number": {"bar": "missed, with an error in a change of 13% (15% among films), against a bar of 10% and 69% for predicting no change", "least_change_taken_as_resolved": "17%"}}}, "known_limit": "In the comparison with measurements, five of nine films with much La or Zr had a calculated κ of 1.6 to 1.8 times the measured one, though two of LaLuO₃ had a third too little. So a rise in κ that comes from adding either may not be real.", "atoms_in_the_cell": {"O": 66, "Si": 14, "Zr": 19}, "density_g_per_cm3": 4.167, "youngs_modulus_gpa": 109.47, "mean_coordination": 5.333, "mean_bond_length_angstrom": 1.974, "formation_energy_ev_per_atom": -3.341, "static_dielectric_constant": 12.933, "refractive_index": 1.903, "tauc_gap_ev": 5.373, "bulk_modulus_gpa": 89.638, "shear_modulus_gpa": 42.219, "electronic_dielectric_constant": 3.526, "hse06_gap_between_levels_at_gamma_ev": 5.284, "failures": [], "structure_from_the_learned_potential": {"cubic_cell_side_angstrom": 10.855, "positions_angstrom": {"O": [[6.763, 9.191, 2.45], [10.607, 10.435, 3.591], [0.291, 5.888, 4.846], [5.636, 7.034, 3.727], [8.65, 4.783, 3.707], [1.037, 9.091, 7.438], [9.69, 6.705, 7.008], [0.56, 3.36, 7.592], [8.292, 0.059, 5.65], [1.022, 7.245, 10.156], [7.297, 0.862, 3.026], [9.822, 2.504, 4.544], [4.645, 3.299, 4.601], [7.727, 9.304, 10.612], [7.125, 2.893, 4.841], [10.289, 2.925, 10.102], [9.716, 0.988, 7.852], [2.602, 0.707, 7.941], [3.828, 5.641, 8.506], [4.146, 8.005, 10.015], [6.416, 4.286, 2.451], [1.301, 6.564, 1.912], [8.879, 10.158, 1.822], [4.551, 0.805, 3.113], [10.142, 9.489, 9.166], [8.639, 7.858, 3.362], [1.286, 3.973, 1.468], [8.302, 6.007, 1.355], [5.856, 9.095, 5.191], [2.669, 4.981, 5.674], [1.63, 9.124, 1.369], [4.765, 0.741, 6.267], [4.802, 6.897, 6.291], [3.046, 4.888, 3.174], [2.623, 3.252, 9.728], [4.194, 9.032, 2.704], [7.804, 10.06, 8.086], [1.575, 0.772, 2.137], [2.069, 2.728, 4.416], [10.368, 1.712, 1.498], [10.25, 8.269, 0.998], [5.092, 1.701, 8.624], [6.152, 6.708, 8.638], [1.354, 6.171, 7.387], [7.51, 1.948, 7.376], [8.564, 3.473, 1.317], [5.95, 1.944, 1.024], [5.253, 10.243, 0.289], [0.65, 0.526, 10.33], [2.969, 10.298, 10.404], [0.628, 0.459, 6.017], [3.355, 5.54, 0.71], [6.067, 4.734, 7.121], [5.888, 7.266, 1.163], [8.841, 4.31, 6.284], [8.319, 1.24, 10.724], [9.876, 8.657, 5.274], [3.364, 1.813, 0.833], [2.456, 10.354, 4.425], [8.56, 4.577, 8.943], [2.073, 7.697, 5.285], [4.702, 10.002, 8.409], [5.57, 4.351, 10.266], [7.356, 6.883, 5.793], [3.791, 3.198, 7.061], [8.721, 7.53, 9.079]], "Si": [[4.323, 9.57, 9.932], [8.63, 3.542, 4.859], [5.926, 7.482, 5.266], [8.264, 0.5, 7.192], [3.131, 3.929, 4.47], [0.931, 7.716, 0.85], [8.535, 9.16, 9.223], [1.59, 6.238, 5.744], [4.194, 0.572, 7.822], [9.313, 2.373, 0.439], [7.937, 4.679, 2.152], [2.229, 5.226, 1.816], [5.099, 5.998, 7.602], [5.513, 8.107, 2.502]], "Zr": [[9.557, 3.107, 8.075], [7.048, 0.168, 1.042], [0.909, 9.364, 5.34], [9.334, 6.699, 4.949], [7.941, 5.973, 7.806], [0.621, 1.419, 4.24], [4.859, 6.222, 10.535], [3.274, 10.636, 1.526], [4.38, 10.379, 4.579], [8.575, 9.937, 3.917], [0.075, 7.571, 8.417], [10.833, 10.478, 1.315], [0.717, 0.102, 8.293], [5.967, 2.415, 3.057], [5.67, 2.817, 6.535], [8.242, 7.964, 1.356], [4.688, 2.662, 10.37], [1.424, 2.322, 0.395], [2.369, 4.186, 7.926]]}}, "structure_relaxed_by_dft": {"cubic_cell_side_angstrom": 10.825, "positions_angstrom": {"O": [[6.739, 9.164, 2.44], [10.576, 10.385, 3.57], [0.291, 5.846, 4.837], [5.603, 7.007, 3.72], [8.63, 4.784, 3.694], [1.028, 9.062, 7.408], [9.659, 6.707, 6.996], [0.55, 3.337, 7.578], [8.279, 0.069, 5.623], [1.048, 7.205, 10.139], [7.268, 0.847, 3.018], [9.819, 2.506, 4.524], [4.652, 3.296, 4.598], [7.686, 9.287, 10.577], [7.124, 2.886, 4.817], [10.255, 2.939, 10.086], [9.683, 0.985, 7.833], [2.607, 0.707, 7.898], [3.813, 5.616, 8.49], [4.096, 7.97, 10.003], [6.377, 4.305, 2.449], [1.327, 6.557, 1.932], [8.845, 10.122, 1.812], [4.537, 0.811, 3.097], [10.113, 9.466, 9.14], [8.595, 7.807, 3.342], [1.258, 3.961, 1.491], [8.295, 5.973, 1.308], [5.877, 9.084, 5.162], [2.681, 4.974, 5.675], [1.639, 9.11, 1.356], [4.776, 0.746, 6.243], [4.771, 6.908, 6.279], [3.051, 4.876, 3.177], [2.613, 3.236, 9.703], [4.17, 9.007, 2.7], [7.771, 10.019, 8.048], [1.567, 0.782, 2.138], [2.082, 2.717, 4.422], [10.332, 1.698, 1.497], [10.23, 8.24, 0.995], [5.085, 1.69, 8.616], [6.125, 6.719, 8.621], [1.351, 6.155, 7.371], [7.483, 1.944, 7.356], [8.518, 3.43, 1.357], [5.943, 1.951, 1.011], [5.228, 10.203, 0.29], [0.639, 0.536, 10.295], [2.952, 10.293, 10.351], [0.61, 0.452, 5.992], [3.351, 5.469, 0.701], [6.049, 4.742, 7.103], [5.876, 7.241, 1.158], [8.824, 4.311, 6.267], [8.298, 1.231, 10.672], [9.833, 8.621, 5.248], [3.36, 1.82, 0.849], [2.442, 10.36, 4.407], [8.5, 4.555, 8.936], [2.07, 7.678, 5.254], [4.697, 9.954, 8.372], [5.597, 4.346, 10.222], [7.329, 6.849, 5.783], [3.787, 3.178, 7.048], [8.702, 7.498, 9.097]], "Si": [[4.299, 9.533, 9.896], [8.627, 3.536, 4.842], [5.91, 7.464, 5.252], [8.237, 0.496, 7.164], [3.138, 3.919, 4.474], [0.945, 7.694, 0.857], [8.505, 9.133, 9.196], [1.589, 6.222, 5.729], [4.2, 0.568, 7.795], [9.276, 2.367, 0.443], [7.905, 4.677, 2.146], [2.225, 5.198, 1.823], [5.073, 6.001, 7.584], [5.488, 8.082, 2.498]], "Zr": [[9.512, 3.097, 8.069], [7.021, 0.167, 1.028], [0.893, 9.334, 5.304], [9.299, 6.657, 4.931], [7.914, 5.967, 7.797], [0.644, 1.408, 4.199], [4.853, 6.196, 10.507], [3.264, 10.612, 1.518], [4.37, 10.361, 4.566], [8.522, 9.896, 3.897], [0.088, 7.544, 8.41], [10.792, 10.448, 1.303], [0.719, 0.104, 8.253], [5.957, 2.412, 3.039], [5.671, 2.826, 6.505], [8.215, 7.928, 1.335], [4.67, 2.672, 10.342], [1.419, 2.322, 0.396], [2.358, 4.168, 7.901]]}}, "run_times": ["melt and quench on the learned potential PET-MAD-S 1.6 (with VASP's single points, to correct its pressure), 6 runs (99 to 102 atoms): 4,792 to 7,466 s each on 4 vCPUs (AMD EPYC).", "r²SCAN+rVV10 relaxation in VASP, 6 runs (99 to 102 atoms): 285 to 832 s each on 16 vCPUs (AMD EPYC, Intel Xeon).", "r²SCAN response to a field in VASP, 4 runs (99 to 102 atoms): 1,248 to 2,572 s each on 16 vCPUs (AMD EPYC).", "r²SCAN+rVV10 force constants in VASP, 4 runs (99 to 102 atoms): 447 to 760 s each on 16 vCPUs (AMD EPYC, Intel Xeon).", "r²SCAN+rVV10 elastic constants in VASP, 6 runs (99 to 102 atoms): 599 to 1,340 s each on 16 vCPUs (AMD EPYC, Intel Xeon).", "HSE06 levels in VASP, 4 runs (99 to 102 atoms): 155 to 342 s each on 16 vCPUs (AMD EPYC).", "r²SCAN optical spectrum in VASP, 4 runs (99 to 102 atoms): 582 to 1,940 s each on 16 vCPUs (AMD EPYC)."]}